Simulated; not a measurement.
{"formula": "Hg2NBr", "space_group": "P6_3/mmc", "property": "relaxed structure and formation energy", "method": {"name": "r²SCAN+rVV10", "program": "dft"}, "notes": ["A learned potential took the relaxation's first steps, and DFT finished it. No distortion of lower symmetry was looked for, except any that an order of spins or orbitals brings, so the crystal may be unstable against one.", "The values with spin–orbit coupling rest on a further run, with no atom moved. All the others leave it out.", "The hull is built from a list of measured and predicted phases of these elements, in the same method. Most of those were relaxed by a learned potential and then loosely by DFT, which in a few left the potential's cell as it was.", "A label such as Hg1 counts that element's sites, in the structure's order.", "Our list of phases has no other structure of this formula, so none was compared.", "The gap in r²SCAN+rVV10 is typically 20 to 30% too narrow, by our tests."], "values": {"formation_energy_eV_per_atom": 0.134, "energy_above_hull_meV_per_atom": 391, "cohesive_energy_eV_per_atom": 1.81, "band_gap_eV": 1.33, "gap_is_direct": false, "least_direct_gap_eV": 1.63, "density_g_per_cm3": 7.67, "volume_Å3_per_atom": 26.81, "magnetic_order": "none", "formation_energy_with_spin_orbit_eV_per_atom": 0.126, "band_gap_with_spin_orbit_eV": 1.3, "least_direct_gap_with_spin_orbit_eV": 1.56, "dimensions_of_bonding": 3, "is_polar": false, "nearest_neighbours_Å": {"Hg–N": 2.03, "Hg–Br": 3.32}, "neighbours": {"Hg1": "2 N at 2.03 Å (180° apart), 6 Hg at 3.40 Å and 3 Br at 3.83 Å", "Hg2": "2 N at 2.07 Å (180° apart), 6 Hg (4 at 3.32 and 2 at 3.40 Å) and 4 Br (2 at 3.32 and 2 at 3.40 Å)", "N": "4 Hg (1 at 2.03 and 3 at 2.07 Å)", "Br1": "6 Hg at 3.32 Å", "Br2": "9 Hg (6 at 3.40 and 3 at 3.83 Å)"}, "lowest_mixture_of_other_formulas": [{"formula": "HgBr", "space_group": "I4/mmm", "share_of_atoms": 0.5, "formation_energy_eV_per_atom": -0.492, "structure_is_from": "the Materials Project"}, {"formula": "N2", "space_group": "P4_2/mnm", "share_of_atoms": 0.25, "formation_energy_eV_per_atom": -0.047, "structure_is_from": "the Materials Project"}, {"formula": "Hg", "share_of_atoms": 0.25}], "energy_above_that_mixture_meV_per_atom": 391}, "measured": ["Measured at an unlisted temperature: a = 6.650 Å and c = 11.260 Å (Nijssen and Lipscomb, Acta Crystallographica 7, 103, 1954; COD 2310922). The relaxed volume is 0.5% smaller. In the measured cell, the relaxed fractional coordinates put every atom within 0.08 Å of its measured place. One Hg atom's 2 nearest N in the measured crystal lie at a mean of 2.11 Å, and in the relaxed one the same atoms lie at a mean of 2.04 Å. Either the calculation or the measurement may be at fault, since published coordinates are often much less sure than the cell.", "Measured on Hg2NBr (phase not stated): formation enthalpy 15 kcal/mol.", "Measured on Hg2NBr (phase not stated): formation enthalpy 15 kcal/mol, or 0.163 eV/atom."], "structure": {"cell": {"a": 6.634, "c": 11.256}, "sites": [["Hg", "2c", "1/3", "2/3", 0.25], ["Hg", "6g", 0.5, 0, 0], ["N", "4f", "1/3", "2/3", 0.0692], ["Br", "2a", 0, 0, 0], ["Br", "2d", "1/3", "2/3", 0.75]], "relaxed_in": "r²SCAN+rVV10", "before_relaxation": {"source": "a measured one from the Crystallography Open Database", "space_group": "P6_3/mmc", "cell": {"a": 6.65, "c": 11.26}, "sites": [["Hg", "2c", "1/3", "2/3", 0.25], ["Hg", "6g", 0.5, 0, 0], ["N", "4f", "1/3", "2/3", 0.0625], ["Br", "2a", 0, 0, 0], ["Br", "2d", "1/3", "2/3", 0.75]]}}, "notes_on_the_results": {"notes": ["Through its 2 N and 3 Br, Hg1 shares edges with 6 Hg, and corners with 18 Hg (Hg–Br–Hg 106 to 120°). Through its 2 N and 4 Br, Hg2 shares faces with 4 Hg, edges with 2 Hg, and corners with 16 Hg (Hg–Br–Hg 106 to 180°).", "The formation energy is relative to solid Hg, N₂ molecules and solid Br₂.", "The relaxed crystal is itself among the listed phases, one from the Materials Project, and the Materials Project or the COD lists a sample in its space group.", "No moments survive from a start with parallel spins.", "The band gap is indirect, from M to Γ. The least direct gap lies at Γ."], "on_the_method": {"known_error": "On compounds with a large volume per atom in our tests, it missed measured formation enthalpies by 0.06 eV per atom and volumes by 1.7% on average. Its competing phases and elements may have used any of our builds. Put on one zero, their energies agreed within 0.13 meV per atom in nine of ten, but about one magnetic run in fifty ended in another state."}}, "run_times": {"relaxation_and_ground_state": ["r²SCAN+rVV10 single point, 2 runs (16 atoms): 15 s (18 k-points) and 31 s (32 k-points, spin-polarised) on 4 vCPUs (Intel Xeon).", "r²SCAN+rVV10 relaxation, 2 runs (16 atoms): 7 s (144 k-points, 2 steps) and 10 s (32 k-points, 6 steps) on 16 vCPUs.", "r²SCAN+rVV10 single point with band energies (16 atoms, 32 k-points, bands at 39 k-points): 9 s on 16 vCPUs (Intel Xeon).", "r²SCAN+rVV10 single point with band energies (16 atoms, 32 k-points, bands at 16 k-points): 24 s on 4 vCPUs (Intel Xeon).", "r²SCAN+rVV10+SOC single point with band energies (16 atoms, 18 k-points, bands at 8 k-points): 11 s on 16 vCPUs (AMD EPYC).", "Together these used 15 vCPU-minutes."]}}